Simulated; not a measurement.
{"formula": "MnAl2Si", "space_group": "P6_3/mmc", "property": "electric field gradients and quadrupole couplings", "method": {"name": "r²SCAN", "program": "dft", "known_error": "In our tests on 74 crystals, none a known magnet or with a U, 83 quadrupole couplings lay typically 10% from the measured ones, but small ones can be far off, and in four salts with nearly degenerate d orbitals Fe's Mössbauer splittings were mostly 1.6 to 3 times too large."}, "notes": ["The gradients are for atoms at rest. Vzz is the tensor's principal value of largest size. A coupling is the size of eQVzz/h, for the isotope's tabulated quadrupole moment Q (Stone, IAEA, INDC(NDS)-0833, 2021).", "The gradients are those of the magnetic state, whose order, uneven filling of the orbitals or slight distortion can give a site a gradient or an asymmetry that the structure's symmetry forbids. Where it makes a site's atoms differ, the largest is given. An NQR line leaves out the hyperfine field of that order, which would split it.", "The remaining notes are on the crystal's structure and ground state.", "r²SCAN can give a metal moments that are too large, or that the real one lacks, and can choose the wrong order."], "caution": "Some of these results are doubtful; see the notes after them.", "values": {"sites": {"Mn": {"Vzz_1e21_V_per_m2": -1.0, "asymmetry": 0.87, "isotope": "55Mn", "quadrupole_coupling_size_MHz": 7.94, "highest_NQR_line_MHz": 2.15}, "Al": {"Vzz_1e21_V_per_m2": -0.69, "asymmetry": 0.01, "Vzz_axis": "along c (along its bonds to Al and Mn)", "isotope": "27Al", "quadrupole_coupling_size_MHz": 2.45, "highest_NQR_line_MHz": 0.736}, "Si": {"Vzz_1e21_V_per_m2": 7.24, "asymmetry": 0.03}}}, "structure": {"cell": {"a": 3.983, "c": 7.944}, "sites": [["Mn", "2c", "1/3", "2/3", 0.25], ["Al", "4f", "1/3", "2/3", 0.5798], ["Si", "2b", 0, 0, 0.25]], "relaxed_in": "r²SCAN", "starting_structure": "a calculated one from the Alexandria database"}, "ground_state": {"method": "r²SCAN", "program": "dft", "energy_above_hull_meV_per_atom": 58, "magnetic_order": "antiferromagnetic"}, "notes_on_the_results": {"notes": ["Among the atoms of Al, Vzz lies along 2 different directions.", "By Löwdin's projections, Al's p orbital along the axis of Vzz holds 0.77 electrons, and the two across it 0.72 each on average. These counts move charge from anions to cations, so they compare only between sites with like neighbours, and to about 0.03 electron. In our tests an imbalance of under 0.2 electron followed the gradient poorly.", "At Mn and Si, a coarser mesh of k-points may change the gradient by up to a quarter, or by 0.04 × 10²¹ V/m² where it is small.", "Where the asymmetry is near 1, Vzz's sign and axis say little.", "The remaining notes are on the crystal's structure and ground state.", "In its magnetic order, a distortion strains the crystal by up to 0.6%, which is averaged out in the structure that is given."]}, "run_times": {"this_property": ["r²SCAN single point with electric field gradients, 2 runs (16 atoms, spin-polarised): 19 s (400 k-points) and 41 s (840 k-points) on 16 vCPUs (AMD EPYC).", "r²SCAN single point (16 atoms, 400 k-points, spin-polarised): 21 s on 16 vCPUs (AMD EPYC).", "Together these used 22 vCPU-minutes."]}}